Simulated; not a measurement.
{"formula": "YSc3(BO3)4", "space_group": "R32", "property": "surface energy and band edges", "of": {"face": "(1 0 -1 1)", "terminations": ["O, with O at 0.56 Å and B at 0.84 Å beneath it as cut", "2 O, with Sc at 0.54 Å beneath it as cut"]}, "method": {"name": "r²SCAN on a slab, with HSE06 for the band edges that are marked so", "program": "dft", "known_error": "In our tests on ten faces, ionisation energies were on average 0.4 eV off in HSE06 and 0.8 in r²SCAN, and up to 1.1 and 1.7 too low (MgO), and seven faces' affinities 0.3 and 0.4 eV off on average, and up to 0.9 and 1.2; the surface energy is untested."}, "notes": ["The band edges are the crystal's own, and leave out the face's states in the gap, which either side may hold.", "The cut breaks 8.0 Sc–O (2.08 to 2.11 Å) and 2.7 Y–O (2.37 Å) bonds per nm², for the two new faces together.", "The slab's two sides differ, so its energy and stress are their means, and any pair of numbers is in the order of the terminations.", "The slab is bare and stoichiometric. A learned potential (PET-OMat) chose its cut and starting positions, from which r²SCAN relaxed it, with its middle held. A reconstruction may have been missed.", "The remaining notes are on the crystal's structure and ground state.", "The gap in r²SCAN is typically 20 to 30% too narrow, by our tests."], "values": {"mean_surface_energy_J_per_m2": 0.92, "ionisation_energy_eV": [7.38, 7.28], "electron_affinity_eV": [2.25, 2.15], "ionisation_energy_hse06_eV": [8.23, 8.1], "electron_affinity_hse06_eV": [1.66, 1.53], "filled_surface_states_above_valence_top_eV": 0.8, "mean_tensile_surface_stress_averaged_over_directions_N_per_m": 1.6, "outer_atoms_move_out_from_slab_middle_A": [{"O": -0.1}, {"O": {"least": -0.22, "greatest": 0.0}}]}, "structure": {"cell": {"a": 9.745, "c": 7.873}, "sites": [["Y", "3a", 0, 0, 0], ["Sc", "9d", 0.5451, 0, 0], ["B", "3b", 0, 0, 0.5], ["B", "9e", 0.4544, 0, 0.5], ["O", "9e", 0.5948, 0, 0.5], ["O", "9e", 0.8593, 0, 0.5], ["O", "18f", 0.0166, 0.2054, 0.1755]], "relaxed_in": "r²SCAN", "starting_structure": "a calculated one from the Alexandria database", "slab": {"atoms": 60, "thickness_A": 17.3, "surface_cell": {"a": 6.21, "b": 6.21, "gamma": 103.4}}}, "ground_state": {"method": "r²SCAN", "program": "dft", "energy_above_hull_meV_per_atom": 18, "magnetic_order": "none"}, "run_times": {"this_property": ["The learned potential PET-OMat, first guess at the structure, which DFT may not use (20 atoms): 9 s on 4 vCPUs (AMD EPYC).", "The learned potential PET-OMat, screening and relaxations of candidate slabs, 4 runs: from 3.3 min (at most 128 atoms, 1 face) to 11 min (at most 128 atoms, 12 faces) on 16 vCPUs, summing to 26 min.", "r²SCAN single point, 15 runs (cell with vacuum): from 11 s (60 atoms, 4 k-points) to 2.6 min (160 atoms, 8 k-points) on 16 vCPUs, summing to 13 min.", "r²SCAN single point, 4 runs: from 14 s (20 atoms, 80 k-points) to 19 s (20 atoms, 88 k-points) on 4 vCPUs (AMD EPYC), summing to 67 s.", "r²SCAN relaxation in a fixed cell, 8 runs (cell with vacuum): from 25 s (40 atoms, 9 k-points, 7 steps) to 2.3 min (160 atoms, 6 k-points, 7 steps) on 16 vCPUs, summing to 9.1 min.", "r²SCAN single point with band energies, 4 runs (cell with vacuum): from 41 s (60 atoms, 16 k-points, bands at 20 k-points) to 3.5 min (160 atoms, 8 k-points, bands at 17 k-points) on 16 vCPUs (AMD EPYC), summing to 8.4 min.", "r²SCAN single point with band energies, 2 runs (20 atoms, bands at 1 k-point): 6 s (3×3×3 k-mesh) and 8 s (54 k-points) on 4 vCPUs.", "HSE06 single point with band energies (20 atoms, 3×3×3 k-mesh, bands at 3 k-points): 14 s on 16 vCPUs (AMD EPYC).", "HSE06 single point, 4 runs (cell with vacuum): from 42 s (60 atoms, 4 k-points) to 81 s (100 atoms, 2 k-points) on 16 vCPUs, summing to 4.3 min.", "Together these used 16 vCPU-hours.", "These runs were for 4 cuts of its faces together."]}}